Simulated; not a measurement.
{"formula": "Ca2Fe(BO3)2", "space_group": "P-1", "property": "refractive index and optical absorption", "method": {"name": "r²SCAN+U by independent particles, moved to HSE06's gap, without excitons, local fields, phonons or spin–orbit coupling", "program": "dft", "known_error": "We have no test on magnets, and in our tests on 54 other crystals with direct gaps over 1.2 eV, it missed the refractive index measured below the gap by 3% on average."}, "notes": ["In a magnet one shift for all transitions is crude, and those within an ion's own shell, which colour many such crystals, are missing.", "The onsets share the error of HSE06's gap. In our tests on 44 magnetic insulators of 3d metals, HSE06 missed the measured gap, mostly an edge of absorption, by 0.7 eV on average, and was usually too wide.", "The remaining notes are on the crystal's structure and ground state.", "In our tests on oxides, the gap in r²SCAN with a U missed measured ones by 0.5 eV on average, and was about as often too wide as too narrow.", "r²SCAN+U can choose the wrong magnetic order, or give one to a crystal that really has none."], "caution": "Some of these results are doubtful; see the notes after them.", "values": {"refractive_index_at_long_wavelengths": 1.8, "electronic_permittivity": 3.23, "refractive_index_at_589_nm": 1.82, "refractive_index_at_589_nm_by_polarisation": {"at 35° from c": 1.78, "at 46° from b": 1.83, "at 24° from a": 1.85}, "birefringence_at_long_wavelengths": 0.067, "birefringence_at_589_nm": 0.07, "abbe_number": 47, "onset_of_direct_absorption_at_1_per_μm_eV": 4.98, "onset_above_band_gap_eV": 1.1, "onset_of_direct_absorption_at_10_per_μm_eV": 5.91, "direct_absorption_at_589_nm_per_μm": 0, "efficiency_of_an_ideal_solar_cell_0.5_μm_thick_by_direct_absorption_percent": 0.0}, "structure": {"cell": {"a": 5.062, "b": 5.061, "c": 6, "alpha": 64.49, "beta": 87.95, "gamma": 59.84}, "sites": [["Ca", "2i", 0.1943, 0.5261, 0.6873], ["Fe", "1a", 0, 0, 0], ["B", "2i", 0.4538, 0.2063, 0.2438], ["O", "2i", 0.2225, 0.0125, 0.6837], ["O", "2i", 0.2691, 0.1485, 0.1378], ["O", "2i", 0.3243, 0.5022, 0.2731]], "relaxed_in": "r²SCAN+U (U = 2.5 eV on Fe)", "starting_structure": "a calculated one from the Alexandria database"}, "ground_state": {"method": "r²SCAN+U", "program": "dft", "energy_above_hull_meV_per_atom": 27, "magnetic_order": "antiferromagnetic"}, "notes_on_the_results": {"notes": ["Every transition is moved up by 0.60 eV, which makes the least direct gap 3.92 eV, as in HSE06. The band gap in HSE06 is 3.88 eV, and without phonons nothing is absorbed between the two.", "The transition across r²SCAN+U's least direct gap is forbidden or nearly so: its Kane energy 2|p|²/m is under 0.01 eV. No transition at that point up to 3.0 eV higher has a mean Kane energy of 1 eV.", "Direct absorption that is under 1 per μm, but can still matter in a thick piece, begins at the least direct gap of 3.92 eV.", "Some polarisation reaches 1 per μm at 4.07 eV, but from 4.16 to 4.89 eV none does, and only at 5.07 eV do they all. The first polarisation lies at 14° from a and the last at 21° from a, 35° apart. In between, the strongest absorption falls back to 0.00 per μm, at 4.35 eV.", "Up to 11 eV, the mean ε₂, smoothed by 0.1 eV, has peaks of 0.67 at 6.0 eV and 4.2 at 9.4 eV.", "A weaker band lies below the main absorption, and the onset at 1 per μm may be either's.", "The remaining notes are on the crystal's structure and ground state.", "The lowest calculated mixture of competing phases rests on the fitted energy of Fe, with which that metal's compounds are usually off by 0.1 eV for each of its atoms, and seldom by over 0.3. Alloys and other metal-rich compounds of Fe are left out in r²SCAN+U, and one of them might lower the mixture."]}, "run_times": {"this_property": ["HSE06 single point with band energies (22 atoms, 24 k-points, bands at 5 k-points, spin-polarised): 55 s on 16 vCPUs (AMD EPYC).", "r²SCAN+U single point with independent-particle optics (22 atoms, 192 k-points, 164 bands, k·p interpolation between the k-points, spin-polarised): 95 s on 16 vCPUs (AMD EPYC).", "r²SCAN+U single point with independent-particle optics (22 atoms, 192 k-points, 1 k-point for the optics, 62 empty bands, spin-polarised): 1.8 min on 16 vCPUs (AMD EPYC).", "Together these used 68 vCPU-minutes."]}}